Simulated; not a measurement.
{"formula": "Cu6CoF12", "space_group": "P-1", "property": "plasma frequency and Fermi velocity", "method": {"name": "r²SCAN+U (U = 3 eV on Cu and 2.3 eV on Co)", "program": "The DFT code and BoltzTraP2 26.3.1", "known_error": "In our tests on 28 metals, its plasma frequencies missed the measured ones by 13% in the median and were mostly too high, most of all in the magnets Fe and FeSn, at 1.7 and 2.6 times the measured."}, "notes": ["BoltzTraP2 interpolated the bands from 4126 irreducible k-points. The sums over the Fermi surface are at 300 K, without spin–orbit coupling. The plasma frequency is Drude's, unscreened. All electrons are taken to have one mean free path λ, which isn't calculated. Correlations that make electrons heavier are left out.", "These figures depend on the U, and this method can leave a real Mott insulator metallic.", "These are the figures of the magnetic order that is given, and can change much with that order.", "The remaining notes are on the crystal's structure and ground state.", "r²SCAN+U can choose the wrong magnetic order, or give one to a crystal that really has none."], "caution": "The crystal's structure or ground state is in some doubt; see the notes after the results.", "values": {"plasma_frequency_eV": 0.7, "rms_fermi_velocity_1e5_m_per_s": 0.77, "resistivity_times_mean_free_path_1e-16_ohm_m2": 81.5, "lowest_plasma_frequency_eV": 0.5, "highest_plasma_frequency_eV": 0.85, "resistivity_times_mean_free_path_along_best_axis_1e-16_ohm_m2": 57.1, "resistivity_times_mean_free_path_along_worst_axis_1e-16_ohm_m2": 146, "spin_polarisation_of_current_percent": -100}, "structure": {"cell": {"a": 6.073, "b": 6.076, "c": 6.303, "alpha": 99.45, "beta": 101.17, "gamma": 98.39}, "sites": [["Cu", "2i", 0.1526, 0.5803, 0.3263], ["Cu", "2i", 0.268, 0.084, 0.6052], ["Cu", "2i", 0.3874, 0.6767, 0.8882], ["Co", "1a", 0, 0, 0], ["F", "2i", 0.0495, 0.6813, 0.8852], ["F", "2i", 0.1312, 0.3507, 0.5862], ["F", "2i", 0.1765, 0.9716, 0.2935], ["F", "2i", 0.3042, 0.111, 0.9214], ["F", "2i", 0.3627, 0.7846, 0.604], ["F", "2i", 0.4031, 0.5696, 0.1767]], "relaxed_in": "r²SCAN+U (U = 3 eV on Cu and 2.3 eV on Co)", "starting_structure": "a calculated one from the Alexandria database"}, "ground_state": {"method": "r²SCAN+U", "program": "dft", "energy_above_hull_meV_per_atom": 82, "magnetic_order": "ferrimagnetic", "kind_of_order_is_decided_in_this_method": false}, "notes_on_the_results": {"notes": ["The plasma frequency is 0.85 eV at 20° from [1−11], 0.70 at 3° from [1−1−1] and 0.50 at 10° from [110], with a root mean square of 0.70.", "The resistivity times λ is 57.1 × 10⁻¹⁶ Ω m² at 22° from [1−11], 80.3 at 2° from [1−1−1] and 146 at 10° from [110], with a harmonic mean of 81.5.", "The mean plasma frequency is 0.00 eV for the majority spin and 0.70 eV for the minority spin, which add in squares. In these sums the two spins have 0.00 and 0.37 states per eV and atom. With one relaxation time, the current's spin polarisation is 100%, in favour of the minority spin.", "The remaining notes are on the crystal's structure and ground state.", "The lowest calculated mixture of competing phases rests on the fitted energy of Cu, with which that metal's compounds are usually off by 0.1 eV for each of its atoms, and seldom by over 0.3. Alloys and other metal-rich compounds of Cu are left out in r²SCAN+U, and one of them might lower the mixture.", "The magnetic order is undecided, since the lowest states are too close to rank with confidence.", "The ground state's Fermi level lies about 0.3 eV above a gap of about 1.4 eV, with 2 electrons between them for every 19 atoms.", "The crystal comes out as a metal with its U, which suits insulators: a U favours moments, and an order of charges or orbitals that would open a gap can be missed."]}, "run_times": {"this_property": ["r²SCAN+U single point with band energies, 21 runs (19 atoms, 480 k-points, spin-polarised): from 91 s (bands at 375 k-points) to 3.7 min (bands at 320 k-points) on 16 vCPUs (AMD EPYC), summing to 46 min.", "BoltzTraP2, band interpolation and Boltzmann transport, 3 runs (19 atoms, 6 bands): from 4 s (197 irreducible k-points) to 14 s (1,486 irreducible k-points) on 4 vCPUs (AMD EPYC), summing to 24 s.", "BoltzTraP2, band interpolation and Boltzmann transport (19 atoms, 6 bands, 4,126 irreducible k-points): 33 s on 32 vCPUs (Intel Xeon).", "Together these used 13 vCPU-hours."]}}